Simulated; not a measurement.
{"series": "H that takes the H off one passivated site (at H99, a dangling bond on Ge, backed by three Ge) in a stack of SiO₂ on Ge(001), by that H", "what_changes": "that H", "about": "These values are gathered from the members' own records, and the series may have further members that aren't given here. A pair of members is compared in the methods that have both. The methods disagree on it if two put it in opposite orders, each by more than any stated margin, and it's otherwise too close to tell if one is within that margin. Signs are counted likewise. A percentage is null where the mean size is within the margin. Agreement between methods doesn't show that they're right.", "quantities": [{"quantity": "the barrier from the start, in eV", "methods_and_checks": ["Plane-wave PAW DFT, with waves that fade out about a cutoff of 510 eV and end at 561, the one k-point (¼, ¼, ¼) and 0.01 eV of Gaussian smearing. A learned potential proposed each route, and r²SCAN and HSE06 each relaxed its ends and its elastic band, unless a member's note says otherwise. The other hybrids are single points on HSE06's path, and the other functionals on r²SCAN's. Each member has its own lowest route, so the partner atoms can differ, as well as what the series changes. A route has a start and an end. Each is this route's own local minimum, with the reactants or the products side by side, and their lowest form can lie well under it. A site alone was relaxed once from the clean stack's structure, with no search for lower forms. Against 10 measured activation energies of H₂'s reaction with dangling bonds and of the H's loss, with zero-point terms, HSE06 was 0.35 eV off on average (16% of their size). That missed our marks, but beat predicting no change between like cases. The others' mean misses were: HISS 0.36 eV (17%), r²SCAN 0.39 eV (18%). At the Si and Ge of a channel, its barriers counted from H₂ in the gas were on average 0.33 eV too low (21%), and its energies to free an H atom 0.48 eV too high (18%). Some of the measured barriers count from H₂ dissolved in the oxide, which could move that first error by 0.1 eV (6%) either way. Those are all in Si, SiGe, SiC or SiO₂, and no other material's, passivant's or step's energy was checked. "], "members": [{"member": "H in a bond of the channel, with the charge +1", "note": "The step is Ge–H + H in a bond of the channel → bare Ge + H₂, in a cell of charge +1.", "HSE06": 0.93, "HISS": 1.05, "r²SCAN": 0.93}, {"member": "a proton on an anion", "note": "The step is Ge–H + H on an anion → bare Ge + H₂, in a cell of charge +1. In r²SCAN another route's start, with the reactants placed otherwise, lies 0.31 eV under this one's, so the barrier from there is that much higher. An H lies between its bonds at only one of HSE06's and r²SCAN's tops. So r²SCAN's zero-point terms may not suit the hybrids' barriers, and neither the hybrids' rates nor an isotope ratio is given.", "r²SCAN": 0.57}]}]}